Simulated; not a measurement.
{"formula": "Y2Ti2O7", "space_group": "Fd-3m", "property": "the optical frequencies, with the atoms that move in each", "method": {"name": "lattice dynamics at Γ, starting from the crystal as relaxed in r²SCAN+D3", "program": "our DFT code", "run_in": "r²SCAN+D3", "as_run": ["Our DFT code calculated the vibrations at Γ by perturbation theory in r²SCAN+D3, for the relaxed crystal."], "in_general": "The harmonic frequencies at the zone centre of the primitive cell are calculated in the ground state's own method and magnetic order, for a metal or an insulator. They leave out the longitudinal shift, anharmonicity and the rest of the zone, so they can't show that a crystal is stable. Against 15 or more crystals' measurements, r²SCAN's and HSE06's highest frequency was typically 2 or 3% off, more if soft. Our DFT code gives the force constants, or VASP the forces on displaced atoms, from which our own scripts take them. The scripts impose the crystal's symmetry and the acoustic sum rule, and find the modes."}, "notes": ["Our DFT code calculated the vibrations at Γ by perturbation theory in r²SCAN+D3, for the relaxed crystal."], "structure": {"origin_choice": 2, "cell": {"a": 10.067}, "sites": [["Y", "16c", 0, 0, 0], ["Ti", "16d", 0.5, 0.5, 0.5], ["O", "8a", 0.125, 0.125, 0.125], ["O", "48f", 0.4202, 0.125, 0.125]], "relaxed_in": "r²SCAN+D3", "starting_structure": "a measured one from the Crystallography Open Database"}, "values": {"lowest_optical_vibration_at_Γ_in_cm⁻¹": 45, "highest_vibration_at_Γ_without_the_longitudinal_shift_in_cm⁻¹": 793}, "notes_on_the_results": {"notes": ["Optical vibrations at Γ in cm⁻¹, each with the element that has the largest share of its kinetic energy: 45 (×3, 76% Y), 71 (×3, 76% Ti), 72 (×3, 78% Ti), 101 (×2, 93% Y), 136 (×3, 61% Y), 186 (×2, 79% O), 190 (×3, 57% O), 252 (×3, 79% O), 268 (×3, 100% O), 300 (×3, 100% O), 303 (49% O), 311 (×3, 100% O), 330 (×2, 100% O), 374 (×3, 59% Ti), 402 (54% Ti), 419 (44% O), 449 (×3, 100% O), 452 (×3, 85% O), 490 (×2, 73% Ti), 514 (100% O), 549 (×3, 70% O), 555 (×3, 100% O), 577 (×3, 100% O), 592 (×3, 100% O), 793 (×3, 100% O). In a polar crystal these are the transverse frequencies.", "Each element's frequency in cm⁻¹, if one of its atoms moved in every primitive cell, all in step, with the other atoms held, as a root mean square over sites and directions: Y 189, Ti 298 and O 451. The root mean square of all the frequencies at Γ, with the three acoustic ones as zero, is 390 cm⁻¹."]}, "run_times": {"this_calculation": ["Our DFT code, r²SCAN+D3 DFPT Γ-point phonons with their ground state (22 atoms, 4×4×4 k-mesh): 2.5 min on 16 vCPUs (AMD EPYC)."]}}